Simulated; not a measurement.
{"property": "hyperfine couplings of a paramagnetic defect, as ESR and ENDOR would see them", "host": "polar orthorhombic HfO₂", "formula": "HfO2", "defect": "Al on a site of Hf next to Ta on a site of Hf", "symbol": "Al_Hf–Ta_Hf", "charge": 1, "spin_S": "1/2", "method": "Every coupling is calculated by DFT, and not measured, in the plane-wave PAW program VASP 6.6.1 (a patched build), with the tensors as in Szász, Hornos, Marsman and Gali (Phys. Rev. B 88, 075202). Each is under its method's name: the screened hybrid HSE06; DD-PBE0, an unscreened hybrid with a share of 1/ε∞ = 0.212 of exact exchange (with ε∞ from r²SCAN in our DFT code); the meta-GGA r²SCAN; or the GGA PBEsol. With less exact exchange a trapped carrier tends to spread further. The cell has 144 sites, on r²SCAN's lattice from our DFT code, with the Γ point alone, a cutoff of 400 eV and the PAW files Al_GW, Hf_sv, O and Ta_sv_GW. The starting structure and the spin came from an earlier search over sites, shapes and spins, in r²SCAN and HSE06 in our DFT code. HSE06 relaxed it at that spin, aiming at forces under 0.05 eV/Å. Each method was then made self-consistent at that one structure and spin, from HSE06's orbitals. The contact term includes VASP's perturbative term for the core's polarisation at O, which VASP finds with a GGA's potential in every method. It leaves out the frozen core's polarisation at Al, Hf and Ta. No quadrupole coupling is given for Ta and Hf, as the field gradient there depends too much on the PAW file or on spin–orbit coupling. The calculation is scalar-relativistic, with no spin–orbit coupling, and so has no g shift and no orbital term. It has no vibrations either. Nuclear spins, moments and abundances are from EasySpin's table, after Stone (IAEA INDC(NDS)-0658 and 0650).", "lab_check": "For nuclei other than transition-metal guests' own, the method passed its check against 73 measured couplings of 45 centres: HSE06's median error in a coupling's size was 7%, with 65 within 30%. DD-PBE0's was 7%, r²SCAN's 10% and PBEsol's 19%. HSE06's median error in 16 measured quadrupole couplings' sizes was 8%, and 58 of 71 centres had the point group of their source's model. Signs weren't checked, and many of the measured values were read from abstracts or from others' tables. Another 8 measured centres have no finished calculation.", "known_error": "In tests in HSE06 on a few centres, the largest coupling of the atom with the most spin changed by up to 7% in a cell twice as large (5 centres, in SiC, AlN, Si₃N₄ and HfO₂), by up to 3% with a higher cutoff and finer grids (9 centres), and by under 1% when relaxed further (10). In the first two of those tests, weaker couplings changed by up to 11% and 6%. All of those were at the Γ point. For five more centres in smaller cells of InGaZnO₄, In₂O₃ and ZnO, three of them at a mean-value point, the higher cutoff and finer grids changed none by over 4%. In narrower gaps the spin reaches further, and the errors are larger: for Se⁺ in Si, in PBEsol, 512 sites on a mesh changed the nearest Si's coupling by about 20%, and a weaker one by over a factor of two. Each PAW file was tested on a few small radicals or free ions, against all-electron X2C in PySCF in the same functional, with the coupling's operator by our own code. Each isotope below has VASP's error in a for the worst test with s-like spin, and for the worst with pure p or d spin, whose a comes from polarisation alone, where there was such a test. Those errors are percentages of the all-electron HSE06 value, and a positive one lies on the side away from zero. With p or d spin, much of r²SCAN's and PBEsol's difference from HSE06 in a is this error in the core's treatment, so b and the atoms' spins compare the functionals more fairly. The field gradients weren't tested in that way. Quadrupole couplings of B, Zn, Ga, Ge and In may be somewhat off. Searching 61 defects again, with three times the random moves, found a lower state at 7 of their 183 stable charges (4%).", "definitions": "Couplings are for H = S·A·I, with the state's whole spin S, and include the sign of the isotope's magnetic moment. The isotropic part a is the contact term. The axial part b is half of the dipolar principal value of largest size, so an axial tensor has a + 2b along its axis and a − b across it. At g = 2, 28.0 MHz splits a line by 1 mT. Vzz is the electric field gradient's principal value of largest size, and η is |Vxx − Vyy|/|Vzz|. In the methods other than HSE06, b and Vzz are from the principal values whose axes lie nearest to HSE06's. An atom's spin is the net spin, in electrons, of all the space that is nearer to it than to any other atom, so a vacancy's is shared among its neighbours. The parts by angular momentum are those within its PAW sphere, which misses much of a diffuse orbital and can take in some of a neighbour's. Places are in Å from the defect's middle. They and the axes are in the Cartesian frame of the primitive cell below. A small v is a vacancy.", "notes": ["The quadrupole coupling of Al may be somewhat too small, through its PAW file.", "No a is given in r²SCAN for Ta. In the other methods it may be well off too, through the PAW file. ", "In the search for starts this host's cell held electrons even around isovalent Zr, so a weakly held electron may be partly the host's own."], "structure_in_HSE06": {"in_words": "One Ta lies on a 7-fold site of Hf, with 7 O at 1.93 to 2.26 Å. One Al lies 0.34 Å from a 7-fold site of Hf, with 6 O at 1.91 to 1.99 Å. Those two atoms are 3.66 Å apart.", "atoms_as_element_x_y_z_spin": ["Ta -1.42 -1.14 -0.13 0.00", "Al 1.42 1.14 0.13 -0.01", "O 1.71 2.16 1.73 0.00", "O -0.62 -0.04 -1.49 0.01", "O -2.29 -2.74 -0.80 0.00", "O 2.46 -0.13 1.17 0.00", "O 0.44 2.55 -0.80 0.79", "O 2.82 2.21 -0.75 0.15", "O -0.08 0.20 0.97 0.00", "O 2.09 -0.08 -1.29 0.00", "O -2.71 -0.19 1.11 0.00", "O -0.92 -2.11 1.63 0.00", "O 0.27 -2.16 -0.77 0.00", "O -3.07 -0.18 -1.34 0.00"]}, "spin_on_all_atoms_by_element": {"HSE06": {"Al": -0.01, "Hf": -0.02, "O": 1.03, "Ta": 0.0}, "DD-PBE0": {"Al": -0.01, "Hf": -0.02, "O": 1.03, "Ta": 0.0}, "r²SCAN": {"Al": -0.01, "Hf": -0.02, "O": 1.03, "Ta": 0.0}, "PBEsol": {"Al": -0.01, "Hf": -0.01, "O": 1.02, "Ta": 0.0}}, "isotopes": {"²⁷Al": {"I": "5/2", "γ/2π_MHz/T": 11.103, "Q_barn": 0.1466, "natural_abundance_percent": 100.0, "tests_on_radicals": {"with s-like spin": {"all_electron_a_in_HSE06_MHz": 640, "VASP's_error_percent": {"HSE06": -1, "r²SCAN": -5, "PBEsol": 0}}, "with pure p spin": {"all_electron_a_in_HSE06_MHz": -118, "VASP's_error_percent": {"HSE06": 4, "r²SCAN": 11, "PBEsol": -4}}, "VASP's_error_in_b_in_HSE06_percent": 0}}, "¹⁸¹Ta": {"I": "7/2", "γ/2π_MHz/T": 5.163, "Q_barn": 3.17, "natural_abundance_percent": 99.988, "tests_on_radicals": {"with pure d spin": {"all_electron_a_in_HSE06_MHz": -978, "VASP's_error_percent": {"HSE06": 28, "r²SCAN": 41, "PBEsol": 19}}}}, "¹⁷O": {"I": "5/2", "γ/2π_MHz/T": -5.774, "Q_barn": -0.0256, "natural_abundance_percent": 0.038, "tests_on_radicals": {"with s-like spin": {"all_electron_a_in_HSE06_MHz": -275, "VASP's_error_percent": {"HSE06": 3, "r²SCAN": 15, "PBEsol": 6}}, "with pure p spin": {"all_electron_a_in_HSE06_MHz": -58.8, "VASP's_error_percent": {"HSE06": 5, "r²SCAN": 69, "PBEsol": 19}}, "VASP's_error_in_b_in_HSE06_percent": 2}}, "¹⁷⁷Hf": {"I": "7/2", "γ/2π_MHz/T": 1.728, "Q_barn": 3.37, "natural_abundance_percent": 18.6, "tests_on_radicals": {"with pure d spin": "none", "with s-like spin": {"all_electron_a_in_HSE06_MHz": 511, "VASP's_error_percent": {"HSE06": 10, "r²SCAN": 10, "PBEsol": 12}}, "VASP's_error_in_b_in_HSE06_percent": -7}}}, "about_the_shells": "No symmetry was imposed on the runs. The approximate point group has those of the crystal's operations that keep the nearby atoms within 0.07 Å (0.2 Å in a flexible network, if its bonds match), and the main spins and their couplings within 15%, in HSE06 or on a mesh if one was run. Spins and tensors are averaged over it, since the supercell and its k-point often have less symmetry than the defect. Where they split like nuclei by more than that, the group found is too low. A shell is the nuclei of one element that lie about as far from the defect's middle and whose principal values match within about 5% of the largest, by symmetry or by chance. Its values are their mean, and its place, neighbours and axis are those of one of them. Only the defect's own atoms, those with the most spin and the most strongly coupled are given, and none that lies nearly as close to the defect's image in the next cell. The values are for one frozen structure, whose spin can be gathered on fewer atoms than ESR finds. A real centre that hops or tunnels between like distortions shows their average, and one on another of the host's sites may differ.", "approximate_point_group": "C1", "shells": [{"nucleus": "²⁷Al", "count": 1, "role": "the defect's own", "place_Å": "1.42 1.14 0.13", "from_the_nearest_atom_with_the_most_spin_Å": 1.95, "neighbours": "6 O at 1.91 to 1.99 Å", "spin_on_each_atom": {"HSE06": -0.009, "DD-PBE0": -0.009, "r²SCAN": -0.009, "PBEsol": -0.007}, "spin_in_its_sphere_in_HSE06": {"s": -0.003, "p": -0.004, "d": -0.001}, "isotropic_a_MHz": {"HSE06": -26.5, "DD-PBE0": -26.0, "r²SCAN": -25.2, "PBEsol": -22.6}, "axial_b_MHz": {"HSE06": 0.91, "DD-PBE0": 0.88, "r²SCAN": 0.7, "PBEsol": 0.66}, "principal_values_in_HSE06_MHz": [-27.6, -27.2, -24.7], "axis_of_b_in_HSE06": "-0.53 0.77 -0.36", "quadrupole_coupling_eQVzz/h_MHz": {"HSE06": 3.23, "DD-PBE0": 3.22, "r²SCAN": 3.04, "PBEsol": 3.17}, "η_in_HSE06": 0.64}, {"nucleus": "¹⁸¹Ta", "count": 1, "role": "the defect's own", "place_Å": "-1.42 -1.14 -0.13", "from_the_nearest_atom_with_the_most_spin_Å": 4.19, "neighbours": "7 O at 1.93 to 2.26 Å", "spin_on_each_atom": {"HSE06": 0.0, "DD-PBE0": 0.0, "r²SCAN": 0.0, "PBEsol": 0.0}, "isotropic_a_MHz": {"HSE06": -0.11, "DD-PBE0": -0.1, "PBEsol": -0.06}, "axial_b_MHz": {"HSE06": 0.32, "DD-PBE0": 0.33, "r²SCAN": 0.39, "PBEsol": 0.46}, "principal_values_in_HSE06_MHz": [0.53, -0.52, -0.33], "axis_of_b_in_HSE06": "-0.24 -0.32 0.92"}, {"nucleus": "¹⁷O", "count": 1, "role": "the one with the most spin in HSE06", "place_Å": "0.44 2.55 -0.80", "neighbours": "1 Al at 1.95 Å and 2 Hf at 2.33 to 2.46 Å", "spin_on_each_atom": {"HSE06": 0.787, "DD-PBE0": 0.765, "r²SCAN": 0.709, "PBEsol": 0.593}, "spin_in_its_sphere_in_HSE06": {"s": 0.012, "p": 0.643}, "isotropic_a_MHz": {"HSE06": -49.1, "DD-PBE0": -45.1, "r²SCAN": -89.8, "PBEsol": -26.0}, "core's_part_of_a_in_HSE06_MHz": 102, "axial_b_MHz": {"HSE06": -119, "DD-PBE0": -116, "r²SCAN": -109, "PBEsol": -88.8}, "principal_values_in_HSE06_MHz": [-288, 70.3, 70.0], "axis_of_b_in_HSE06": "0.90 0.39 0.20", "quadrupole_coupling_eQVzz/h_MHz": {"HSE06": -12.8, "DD-PBE0": -12.4, "r²SCAN": -11.2, "PBEsol": -8.66}, "η_in_HSE06": 0.31}, {"nucleus": "¹⁷O", "count": 1, "place_Å": "2.82 2.21 -0.75", "from_the_nearest_atom_with_the_most_spin_Å": 2.4, "neighbours": "1 Al at 1.96 Å and 2 Hf at 2.04 to 2.17 Å", "spin_on_each_atom": {"HSE06": 0.149, "DD-PBE0": 0.161, "r²SCAN": 0.184, "PBEsol": 0.216}, "spin_in_its_sphere_in_HSE06": {"s": 0.005, "p": 0.131}, "isotropic_a_MHz": {"HSE06": -29.7, "DD-PBE0": -28.7, "r²SCAN": -38.0, "PBEsol": -21.7}, "core's_part_of_a_in_HSE06_MHz": 21.3, "axial_b_MHz": {"HSE06": -25.3, "DD-PBE0": -27.1, "r²SCAN": -30.4, "PBEsol": -33.7}, "principal_values_in_HSE06_MHz": [-80.2, -4.65, -4.12], "axis_of_b_in_HSE06": "0.93 -0.34 0.12", "quadrupole_coupling_eQVzz/h_MHz": {"HSE06": -1.75, "DD-PBE0": -1.88, "r²SCAN": -2.11, "PBEsol": -2.53}, "η_in_HSE06": 0.51}, {"nucleus": "¹⁷O", "count": 1, "place_Å": "-2.22 2.18 -0.83", "from_the_nearest_atom_with_the_most_spin_Å": 2.68, "neighbours": "3 Hf at 2.02 to 2.22 Å", "spin_on_each_atom": {"HSE06": 0.051, "DD-PBE0": 0.054, "r²SCAN": 0.066, "PBEsol": 0.083}, "spin_in_its_sphere_in_HSE06": {"s": 0.002, "p": 0.046}, "isotropic_a_MHz": {"HSE06": -10.8, "DD-PBE0": -10.3, "r²SCAN": -13.9, "PBEsol": -7.67}, "core's_part_of_a_in_HSE06_MHz": 7.6, "axial_b_MHz": {"HSE06": -9.17, "DD-PBE0": -9.63, "r²SCAN": -11.3, "PBEsol": -13.2}, "principal_values_in_HSE06_MHz": [-29.2, -1.75, -1.55], "axis_of_b_in_HSE06": "0.99 -0.10 0.04", "quadrupole_coupling_eQVzz/h_MHz": {"HSE06": 1.9, "DD-PBE0": 1.87, "r²SCAN": 1.78, "PBEsol": 1.71}, "η_in_HSE06": 0.44}, {"nucleus": "¹⁷⁷Hf", "count": 1, "place_Å": "-1.49 3.88 -0.04", "from_the_nearest_atom_with_the_most_spin_Å": 2.46, "neighbours": "7 O at 2.02 to 2.46 Å", "spin_on_each_atom": {"HSE06": -0.006, "DD-PBE0": -0.006, "r²SCAN": -0.006, "PBEsol": -0.005}, "spin_in_its_sphere_in_HSE06": {"d": -0.006}, "isotropic_a_MHz": {"HSE06": -9.02, "DD-PBE0": -8.87, "r²SCAN": -9.38, "PBEsol": -8.23}, "axial_b_MHz": {"HSE06": 0.31, "DD-PBE0": 0.34, "r²SCAN": 0.36, "PBEsol": 0.45}, "principal_values_in_HSE06_MHz": [-9.45, -9.21, -8.4], "axis_of_b_in_HSE06": "0.76 0.08 -0.64"}, {"nucleus": "¹⁷⁷Hf", "count": 1, "place_Å": "0.87 3.87 -2.68", "from_the_nearest_atom_with_the_most_spin_Å": 2.33, "neighbours": "7 O at 2.01 to 2.33 Å", "spin_on_each_atom": {"HSE06": -0.007, "DD-PBE0": -0.006, "r²SCAN": -0.007, "PBEsol": -0.005}, "spin_in_its_sphere_in_HSE06": {"d": -0.006}, "isotropic_a_MHz": {"HSE06": -8.48, "DD-PBE0": -8.02, "r²SCAN": -8.12, "PBEsol": -6.49}, "axial_b_MHz": {"HSE06": -0.17, "DD-PBE0": -0.18, "r²SCAN": -0.18, "PBEsol": -0.24}, "principal_values_in_HSE06_MHz": [-8.81, -8.37, -8.26], "axis_of_b_in_HSE06": "0.93 0.33 0.18"}, {"nucleus": "¹⁷⁷Hf", "count": 1, "place_Å": "3.80 3.88 -0.09", "from_the_nearest_atom_with_the_most_spin_Å": 3.68, "neighbours": "7 O at 2.04 to 2.26 Å", "spin_on_each_atom": {"HSE06": -0.001, "DD-PBE0": -0.001, "r²SCAN": -0.001, "PBEsol": -0.001}, "spin_in_its_sphere_in_HSE06": {"d": -0.001}, "isotropic_a_MHz": {"HSE06": -5.41, "DD-PBE0": -5.67, "r²SCAN": -7.26, "PBEsol": -7.65}, "axial_b_MHz": {"HSE06": 0.17, "DD-PBE0": 0.18, "r²SCAN": 0.17, "PBEsol": 0.16}, "principal_values_in_HSE06_MHz": [-5.64, -5.52, -5.08], "axis_of_b_in_HSE06": "-0.54 0.84 0.01"}], "agreement_between_methods": {"about": "Each is against HSE06. The overlap is 1 − Σ|s − s′|/Σ(|s| + |s′|) over all atoms, and is 1 where their spins are the same. The counts and the mean are over the shells above that have a principal value of 5 MHz or more in HSE06, and the mean is of the changes' sizes, in the principal value whose axis lies nearest to that of HSE06's largest. DD-PBE0 has nearly HSE06's share of exact exchange in this host, so their agreement is little test.", "DD-PBE0": {"overlap_of_the_atoms'_spins": 0.98, "shells_with_the_same_sign_of_a": "7 of 7", "same_strongest_shell": true, "mean_change_in_the_largest_principal_value_percent": 3}, "r²SCAN": {"overlap_of_the_atoms'_spins": 0.93, "shells_with_the_same_sign_of_a": "7 of 7", "same_strongest_shell": true, "mean_change_in_the_largest_principal_value_percent": 15}, "PBEsol": {"overlap_of_the_atoms'_spins": 0.82, "shells_with_the_same_sign_of_a": "7 of 7", "same_strongest_shell": true, "mean_change_in_the_largest_principal_value_percent": 20}}, "host_crystal": {"space_group": "Pca2_1", "primitive_cell_Å": ["0.0000 5.0301 0.0000", "0.0000 0.0000 5.0588", "5.2461 0.0000 0.0000"], "supercell_matrix": [[-2, 1, -1], [1, -2, -1], [-1, -2, 1]], "nearest_image_Å": 12.4}, "run_times": ["a rough start in PBEsol or PBEsol+U, an HSE06 relaxation, and the couplings in HSE06 and then in the three other methods, in VASP (144 atoms): 8,208 s on 16 vCPUs (AMD EPYC)."]}